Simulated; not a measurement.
{"formula": "AlTaO4", "space_group": "C2/m", "property": "point defect", "of": {"defect": "interstitial H"}, "method": {"name": "DD-RSH-CAM supercell at one k-point, with the atoms held where r²SCAN left them after a search in PBEsol, and corrected for its size", "program": "VASP 6.6.1, with our DFT code for the band gap and the permittivities, and pydefect 0.10.1 for the correction", "known_error": "Hydrogen's levels were 0.13 eV from measured ones on average in eight semiconductors, though in wide gaps it came out deep where a shallow state is also seen."}, "notes": ["Charges from +1 to −1 were calculated, in a supercell of 96 atoms whose images lie 9.9 Å apart. There, at one mean-value k-point, away from Γ, VASP relaxed ten defect structures with PBEsol, and then, with r²SCAN, the best at each charge that the defect held. A relaxation stops, often at its first step in the second functional, once it is predicted to gain under 4 meV more in the first or 8 meV in the second, and that gain is counted. One that runs out of steps may have up to 50 meV left. The size correction (after Kumagai and Oba) uses a static permittivity of 9.0 to 13.3 by axis.", "VASP then ran DD-RSH-CAM on four of the defect's structures and on the perfect cell, with the atoms held. Those are the states that were stable in r²SCAN or might become so, and the hybrid hasn't tested any other charge. The valence-band top is the perfect cell's highest level, moved by r²SCAN's step from its k-point to the true top, and the gap of 7.5 eV is DD-RSH-CAM's by our DFT code. These values leave out spin–orbit coupling, which hardly changes the ground state's gap. DD-RSH-CAM's share of exact exchange falls from 100% at short range to 27% at long range, which is the inverse of the crystal's electronic permittivity, and is half way between at 0.3 Å. Where a band edge is made of d levels whose shell isn't full, DD-RSH-CAM's gap can be far too wide: by 1 to 3 eV in the monoxides from MnO to NiO (Liu et al., 2020, J. Phys.: Condens. Matter 32, 015502). In our tests it is 0.7 eV too wide in TiO₂, whose shell is empty, and in LiCoO₂, whose cobalt has no moment, it is 6.5 eV where HSE06 gives 4.2.", "Only its likeliest places were calculated, so a lower one may have been missed. Only the nearest neighbours are listed, so longer bonds may be left out.", "The remaining notes are on the crystal's structure and ground state.", "A real form can lie above another if it is made at high pressure or temperature. DFT can also misrank two forms, as r²SCAN puts rutile above anatase, and hcp Co above bcc.", "In a wide-gap oxide of Ti, V, Nb, Ta, Mo or W, the gap in r²SCAN is typically 0 to 15% below the measured edge of absorption, by our tests."], "caution": "Some of these results are doubtful; see the notes after them.", "structure": {"cell": {"a": 12.131, "b": 3.779, "c": 6.457, "beta": 107.69}, "sites": [["Al", "4i", 0.2009, 0, 0.3208], ["Ta", "4i", 0.1057, 0, 0.7334], ["O", "4i", 0.0576, 0, 0.3646], ["O", "4i", 0.1413, 0, 0.026], ["O", "4i", 0.2623, 0, 0.642], ["O", "4i", 0.3585, 0, 0.2974]], "relaxed_in": "r²SCAN", "starting_structure": "a measured one from the Crystallography Open Database"}, "values": {"host_band_gap_eV": 7.47, "stable_charges": [1, -1], "transition_levels": [{"charges": "+1/-1", "above_valence_band_eV": 5.72, "below_conduction_band_eV": 1.75}]}, "ground_state": {"method": "r²SCAN", "program": "our DFT code", "energy_above_hull_meV_per_atom": 7, "magnetic_order": "none"}, "notes_on_the_results": {"notes": ["As the Fermi level rises through the gap, the defect's charge goes from +1 to −1. (+1/−1) lies 5.72 eV above the valence-band top and 1.75 eV below the conduction-band bottom. It takes more than one electron at once (negative U), and there the charge 0 lies 0.19 eV higher.", "Counting from the valence-band top, the study from r²SCAN's energies, in HSE06's gap of 5.7 eV, has (+1/−1) at 4.38 eV. That puts (+1/−1) 1.36 eV below HSE06's conduction-band bottom.", "At a charge of +1, it has 1 O at 1.01 Å. At a charge of −1, it has 2 Ta at 2.00 to 2.11 Å and 2 O at 2.06 to 2.41 Å.", "At a charge of 0, DD-RSH-CAM leaves a force of 0.9 eV/Å, net of any in the perfect cell, on an atom of a localised state that misses being stable by 0.19 eV, so that state might gain up to some tenths of an eV by relaxing.", "The remaining notes are on the crystal's structure and ground state.", "The crystal lies 7 meV per atom above another structure of this formula, a measured one (COD 9004254) in space group Pbcn."]}, "run_times": {"this_property": ["Our DFT code, r²SCAN DFPT permittivity and Born charges with their ground state (12 atoms, 72 k-points, further k-points of its own for the field's response): 6 s on 16 vCPUs (AMD EPYC).", "Our DFT code, RPA@r²SCAN dielectric matrix at one q-point with its ground state (12 atoms, 6 k-points, 1,265 empty bands, 150 eV screening cutoff): 18 s on 16 vCPUs (AMD EPYC).", "Our DFT code, DD-RSH-CAM single point (12 atoms, 36 k-points): 22 s on 16 vCPUs (AMD EPYC).", "Our DFT code, DD-RSH-CAM's screened stand-in single point with band energies (12 atoms, 36 k-points, bands at 7 k-points): 50 s on 16 vCPUs (AMD EPYC).", "Our DFT code, r²SCAN single point (12 atoms, 72 k-points): 5 s on 4 vCPUs (Intel Xeon Platinum 8375C).", "Our DFT code, HSE06 single point with band energies (12 atoms, 36 k-points, bands at 7 k-points): 35 s on 16 vCPUs (AMD EPYC).", "Our DFT code, r²SCAN single point with band energies (12 atoms, 128 k-points, bands at 4 k-points): 8 s on 4 vCPUs (AMD EPYC).", "Our DFT code, r²SCAN DFPT Γ-point phonons, permittivity and Born charges with their ground state (12 atoms, 72 k-points, further k-points of its own for the field's response): 15 s on 16 vCPUs (AMD EPYC).", "pydefect, finite-size charge corrections, 18 runs: 2 to 5 s each on 4 vCPUs (AMD EPYC), summing to 57 s.", "Its runs, timed or not, include those on the perfect crystal, and the semilocal search for the defect's structures."]}}